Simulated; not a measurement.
{"formula": "Mg2NiAu4", "space_group": "I4/mmm", "property": "electric field gradients and quadrupole couplings", "method": {"name": "r²SCAN", "program": "our DFT code", "known_error": "These runs use's own PAW data, which differ from the ground state's."}, "notes": ["The gradients are for atoms at rest. Vzz is the tensor's principal value of largest size. A coupling is the size of eQVzz/h, for the isotope's tabulated quadrupole moment Q (Stone, IAEA, INDC(NDS)-0833, 2021).", "Spin–orbit coupling is left out, which can move the gradients at and beside Au. In our tests it moved some heavy elements' by next to nothing, and Bi's in Bi₂Se₃ by over half."], "caution": "Some of these results are doubtful; see the notes after them.", "structure": {"cell": {"a": 5.576, "c": 7.798}, "sites": [["Mg", "4c", 0, 0.5, 0], ["Ni", "2a", 0, 0, 0], ["Au", "8f", 0.25, 0.25, 0.25]], "relaxed_in": "r²SCAN", "starting_structure": "a calculated one from the Alexandria database"}, "values": {"sites": {"Mg": {"Vzz_1e21_V_per_m2": 1.67, "asymmetry": 0.39, "isotope": "25Mg", "quadrupole_coupling_size_MHz": 8.03, "highest_NQR_line_MHz": 2.34}, "Ni": {"Vzz_1e21_V_per_m2": 0.01}, "Au": {"Vzz_1e21_V_per_m2": 23.6, "asymmetry": 0.93, "Vzz_axis": "at 52° to its shortest bond (to Mg)", "isotope": "197Au", "quadrupole_coupling_size_MHz": 312, "highest_NQR_line_MHz": 177}}}, "ground_state": {"method": "r²SCAN", "program": "our DFT code", "energy_above_hull_meV_per_atom": 72, "magnetic_order": "none"}, "notes_on_the_results": {"notes": ["By Löwdin's projections in our DFT code, Au's d orbitals hold 9.77 electrons, and dxy + dx²−y² − (dxz + dyz)/2 − dz² is −0.05, with z along the axis of Vzz. These counts move charge from anions to cations, so they compare only between sites with like neighbours, and to about 0.03 electron. A positive imbalance makes Vzz more positive, but uneven p orbitals, which aren't counted, often outweigh it.", "The gradient at Au is less sure than the known error says. Those of linear gold(I) were 11 to 38% too small, and those of square-planar gold(III) up to 1.9 mm/s off, most of all where the measured one is near zero.", "The gradient at Ni is less sure than the known error says. In our repeats of gradients over 0.3 × 10²¹ V/m² that passed our other checks, our DFT code's and VASP's sizes differed by over a quarter at 17 of 48 sites of Ni, against 4% of the sites of most other elements.", "At Mg and Ni, a coarser mesh of k-points may change the gradient by up to a quarter, or by 0.04 × 10²¹ V/m² where it is small.", "At Ni the asymmetry comes out as 0.00, and 61Ni's coupling and highest NQR line as 0.052 and 0.026 MHz. Only Vzz is given as a value, and it shows only that the gradient is near zero, since in a metal so small a one may be mostly the k-mesh's noise.", "Where the asymmetry is near 1, Vzz's sign and axis say little."]}, "run_times": {"this_property": ["Our DFT code, r²SCAN single point with electric field gradients (7 atoms, 15×15×15 k-mesh): 53 s on 4 vCPUs (Intel Xeon).", "Our DFT code, r²SCAN single point with electric field gradients on a coarser k-mesh as a check (7 atoms, 1,536 k-points): 44 s on 4 vCPUs (Intel Xeon).", "Our DFT code, r²SCAN single point (7 atoms, 9×9×9 k-mesh): 17 s on 4 vCPUs (AMD EPYC).", "Together these used 7.6 vCPU-minutes."]}}